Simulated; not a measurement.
{"molecule": "WF5(NH2)", "what": "How amidopentafluorotungsten ionises, takes up an electron and breaks into ions, in the gas", "formula": "H2F5NW", "ligands": {"NH2": "amido"}, "about": "Each species is calculated as one molecule in vacuum, in its lowest form found. Molecules are chosen to fill series, and some have never been made.", "series": ["The ions of WF5X, in the gas", "The ions of WFₙ(NH2), in the gas", "Ions by the loss of F from WF5X, in the gas", "Ions by the loss of F from WFₙ(NH2), in the gas", "Ions by the loss of X from WF5X, in the gas", "Ions by the loss of NH2 from WFₙ(NH2), in the gas"], "method": {"program": "PySCF 2.15.1, with density fitting. Our own code converges most of its orbitals, by direct minimisation, moves the atoms, and does some of its sums in a faster order.", "structures": "Relaxed in ωB97X-D3(BJ) and def2-TZVP (def2-SVP on C and H past 12 atoms), with core potentials beyond Kr, and with diffuse s and p functions for an anion. Differences of its forces gave the harmonic vibrations. Hirshfeld's charges and spins rest on spherical, spin-restricted Hartree–Fock atoms in their ground configurations, with fractional fillings.", "search": "A neutral's shapes, conformers and spins were searched with the learned potential OrbMol-v2, and then with DFT. Each ion was relaxed in its likely spins, first in def2-SVP, from the neutral's structure, from forms that the potential proposed and, with up to 8 atoms, from stretched and bent ones. It's the lowest form that any start reached, even if its bonds changed. Other isomers weren't searched for, and may lie lower.", "energies": "Differences of single points on those structures, with all electrons and scalar relativity (X2C), in x2c-TZVPPall with diffuse s, p and d functions (on H, x2c-TZVPall with a diffuse s). Each electronic state is the lowest found in ωB97X-D3(BJ), and the other methods start from it. Open shells are unrestricted, and so is a singlet where that was found to lower it. The main method is ωB97M-V, whose VV10 term is added after convergence, and B2GP-PLYP is a double hybrid. Each species has the spin that is lowest in ωB97M-V, unless all three other functionals put another lower. PBE0, and r²SCAN more so, tend to spread a hole or an extra electron too widely, which makes such ions too stable. An anion counts only if it holds its electron, in ωB97M-V and at its own structure, since the energy of one that doesn't depends on the basis.", "CCSD(T)": "On BHandHLYP's determinant of the same state, in x2c-QZVPPall with diffuse s to f functions (on H, x2c-TZVPPall with diffuse s and p). The empty orbitals are cut to the natural ones with fillings over about 10⁻⁴, and MP2 adds the rest. The valence is correlated, with the outer core of groups 1 to 12 and the filled d shell of groups 13 and 14. It isn't extrapolated to a complete basis.", "shared_terms": "Every method's value includes the same spin–orbit shift, from two-component X2C with Boettger's screening, in a split-valence basis, with 30% exact and 70% non-collinear Slater exchange, whose spin part is scaled where a transition metal's spin would otherwise change. In tests that scaling itself lowered a state by up to 0.14 eV (2% of an ionisation energy), and which states had it isn't recorded. The shift can also miss much of a degenerate level's lowering, which matters most in small radicals of heavy metals. Adiabatic values and thresholds are for 0 K, with the same unscaled zero-point energies. Vertical ones have none. An affinity is positive where the anion lies below the neutral.", "neutrals_whose_search_was_refined_in_PBE0-D3(BJ)_in_dft": ["WF5(NH2)", "WF4(NH2)", "WF5", "NH2"]}, "checks_against_measurements": ["On 24 measured vertical ionisation energies of transition metals' compounds (d⁰ and d¹⁰ halides and oxides, metallocenes and two carbonyls), ωB97M-V is off by a mean of 0.22 eV (2.3%), which passes the limit of 5% that was set beforehand, as do its trends. It had no case like this one, so this counts as unchecked.", "On 23 measured adiabatic ionisation energies of transition metals' compounds (small oxides, carbonyls, Cp compounds and three monofluorides), ωB97M-V is off by a mean of 0.22 eV (2.9%), which passes the limit of 5% that was set beforehand, as do its trends. It had no case like this one, so this counts as unchecked.", "On 36 measured adiabatic electron affinities of transition metals' compounds (mostly oxides and carbonyls, with only two halides), ωB97M-V is off by a mean of 0.20 eV (9.8%), which passes the limit of 12% that was set beforehand, as do its trends. It had no case like this one, so this counts as unchecked.", "On 14 measured vertical detachment energies (two thirds of them of metal halides' closed-shell anions), ωB97M-V is off by a mean of 0.13 eV (2.7%), but that is too few to judge. It gave no value for 1 more. Its mean signed error is -2.0%, and its largest is 0.22 eV. Its differences between related molecules are 17% off, and 5 of the 5 that are clearly not zero have the right sign. The other methods' mean errors are PBE0-D3(BJ) 11.1% on 14, r²SCAN-D4 15.0% on 14, B2GP-PLYP-D3(BJ) 5.4% on 14, CCSD(T) 1.2% on 14.", "On 16 measured thresholds of dissociative ionisation (of halomethanes, three hydrides and three carbonyls), ωB97M-V is off by a mean of 0.25 eV (2.1%), which passes the limit of 3% that was set beforehand, as do its trends. It had no case like this one, so this counts as unchecked.", "Vertical affinities and the other thresholds have no check of their own."], "check_of_the_search": "120 of these molecules, of up to 25 atoms, were drawn at random and calculated again from other starts, with twice the search. Of 63 main-group ones, 59 kept their ionisation energies and adiabatic affinity within 0.05 eV (about 0.5% of an ionisation energy), and in 1 a value changed by over 0.2 eV or only one search found the ion. Of 57 with a transition metal, 54 kept their ionisation energies and adiabatic affinity within 0.05 eV (about 0.5% of an ionisation energy), and in none a value changed by over 0.2 eV or only one search found the ion.", "check_in_a_second_code": "Psi4 1.11 repeated ωB97M-V's single points for 56 small molecules drawn at random, from its own first guess and with no search for the electronic state. Of 99 adiabatic ionisation energies and affinities, 88 agree within 0.02 eV (about 0.2% of an ionisation energy, or 1% of an affinity), and 9 differ by over 0.1 eV. In 8 of those Psi4's total energies are the higher, as they would be if it stopped in a higher state. The median difference is 0.3 meV. ", "doubts": ["Some of these results are doubtful; see the notes after them."], "ionisation": {"vertical_ionisation_energy": {"eV": {"ωB97M-V": 11.57, "PBE0-D3(BJ)": 11.45, "r²SCAN-D4": 11.25, "B2GP-PLYP-D3(BJ)": 11.54, "CCSD(T)": 11.65}, "agreement": "They agree on its sign, and span 0.40 eV (3% of ωB97M-V's).", "of_which_eV": {"spin–orbit": 0.0}}, "adiabatic_ionisation_energy": {"eV": {"ωB97M-V": 10.28, "PBE0-D3(BJ)": 10.2, "r²SCAN-D4": 10.09, "B2GP-PLYP-D3(BJ)": 10.27, "CCSD(T)": 10.35}, "agreement": "They agree on its sign, and span 0.26 eV (3% of ωB97M-V's).", "of_which_eV": {"zero-point": -0.04, "spin–orbit": -0.01}}, "the_ion's_relaxation_from_the_neutral's_structure_in_ωB97M-V_eV": -1.24, "the_orbital_that_is_emptied_in_ωB97M-V": {"percent_on": {"N 2p": 75, "F 2p": 14, "W 5d": 10}, "rms_radius_Å": 1.4, "without_that_electron_it_is_a": "doublet"}}, "attachment": {"vertical_electron_affinity": {"eV": {"ωB97M-V": 2.28, "PBE0-D3(BJ)": 2.1, "r²SCAN-D4": 1.76, "B2GP-PLYP-D3(BJ)": 2.07, "CCSD(T)": 2.19}, "agreement": "They agree on its sign, and span 0.52 eV (23% of ωB97M-V's).", "of_which_eV": {"spin–orbit": 0.09}}, "adiabatic_electron_affinity": {"eV": {"ωB97M-V": 2.77, "PBE0-D3(BJ)": 2.55, "r²SCAN-D4": 2.27, "B2GP-PLYP-D3(BJ)": 2.58, "CCSD(T)": 2.71}, "agreement": "They agree on its sign, and span 0.50 eV (18% of ωB97M-V's).", "of_which_eV": {"zero-point": 0.06, "spin–orbit": 0.04}}, "anion's_vertical_detachment_energy": {"eV": {"ωB97M-V": 3.32, "PBE0-D3(BJ)": 3.1, "r²SCAN-D4": 2.72, "B2GP-PLYP-D3(BJ)": 3.05, "CCSD(T)": 3.19}, "agreement": "They agree on its sign, and span 0.60 eV (18% of ωB97M-V's).", "of_which_eV": {"spin–orbit": 0.07}}, "the_ion's_relaxation_from_the_neutral's_structure_in_ωB97M-V_eV": -0.48, "the_extra_electron's_orbital_in_the_relaxed_anion_in_ωB97M-V": {"percent_on": {"W 5d": 69, "F 2p": 22, "beyond the free atoms' filled and partly filled shells": 6}, "rms_radius_Å": 1.4, "without_that_electron_it_is_a": "singlet"}}, "breaking": {"a_threshold_is": "The least energy that an electron has to bring, for two parts at rest in their lowest forms. An ion can appear later than that, since no barrier or rate of breaking is calculated, and attachment happens only at the molecule's resonances, which aren't calculated either. A negative threshold means that the step gives out energy. To break a bond into neutrals or an ion pair, an electron usually has to excite the molecule first, which can take several eV more than the energy given. Only the breaks that are listed were calculated, and another, such as one within a ligand or the loss of H2 or HX, may need less.", "breaks": [{"parts": [{"species": "WF4(NH2)", "name": "amidotetrafluorotungsten", "spins": {"WF4(NH2)": "doublet", "WF4(NH2)⁺": "singlet", "WF4(NH2)⁻": "triplet"}, "in_ωB97M-V_eV": {"adiabatic ionisation energy": 8.6, "adiabatic electron affinity": 1.57}}, {"species": "F", "name": "fluorine atom", "spins": {"F": "doublet", "F⁺": "triplet", "F⁻": "singlet"}, "in_ωB97M-V_eV": {"adiabatic ionisation energy": 17.43, "adiabatic electron affinity": 3.34}}], "thresholds": [{"bond dissociation energy at 0 K": "WF5(NH2) → WF4(NH2) + F", "eV": {"ωB97M-V": 4.27, "PBE0-D3(BJ)": 4.3, "r²SCAN-D4": 4.74, "B2GP-PLYP-D3(BJ)": 4.42, "CCSD(T)": 4.37}, "agreement": "They agree on its sign, and span 0.47 eV (11% of ωB97M-V's).", "of_which_eV": {"zero-point": -0.08, "spin–orbit": -0.05}}, {"dissociative ionisation": "e⁻ + WF5(NH2) → WF4(NH2)⁺ + F + 2 e⁻", "eV": {"ωB97M-V": 12.86, "PBE0-D3(BJ)": 12.75, "r²SCAN-D4": 12.93, "B2GP-PLYP-D3(BJ)": 12.85, "CCSD(T)": 12.92}, "agreement": "They agree on its sign, and span 0.18 eV (1% of ωB97M-V's).", "of_which_eV": {"zero-point": -0.06, "spin–orbit": -0.03}, "dissociation_energy_of_WF5(NH2)⁺_into_these_in_ωB97M-V_eV": 2.58}, {"dissociative ionisation": "e⁻ + WF5(NH2) → WF4(NH2) + F⁺ + 2 e⁻", "eV": {"ωB97M-V": 21.7, "PBE0-D3(BJ)": 21.73, "r²SCAN-D4": 22.26, "B2GP-PLYP-D3(BJ)": 21.79, "CCSD(T)": 21.7}, "agreement": "They agree on its sign, and span 0.56 eV (3% of ωB97M-V's).", "of_which_eV": {"zero-point": -0.08, "spin–orbit": -0.05}, "dissociation_energy_of_WF5(NH2)⁺_into_these_in_ωB97M-V_eV": 11.42}, {"dissociative attachment": "e⁻ + WF5(NH2) → WF4(NH2)⁻ + F", "eV": {"ωB97M-V": 2.7, "PBE0-D3(BJ)": 2.92, "r²SCAN-D4": 3.56, "B2GP-PLYP-D3(BJ)": 2.97, "CCSD(T)": 2.81}, "agreement": "They agree on its sign, and span 0.86 eV (32% of ωB97M-V's).", "of_which_eV": {"zero-point": -0.15, "spin–orbit": -0.04}, "dissociation_energy_of_WF5(NH2)⁻_into_these_in_ωB97M-V_eV": 5.47}, {"dissociative attachment": "e⁻ + WF5(NH2) → WF4(NH2) + F⁻", "eV": {"ωB97M-V": 0.93, "PBE0-D3(BJ)": 1.08, "r²SCAN-D4": 1.45, "B2GP-PLYP-D3(BJ)": 1.06, "CCSD(T)": 1.03}, "agreement": "They agree on its sign, and span 0.52 eV (56% of ωB97M-V's).", "of_which_eV": {"zero-point": -0.08, "spin–orbit": -0.04}, "dissociation_energy_of_WF5(NH2)⁻_into_these_in_ωB97M-V_eV": 3.71}, {"ion pair": "e⁻ + WF5(NH2) → WF4(NH2)⁺ + F⁻ + e⁻", "eV": {"ωB97M-V": 9.53, "PBE0-D3(BJ)": 9.53, "r²SCAN-D4": 9.64, "B2GP-PLYP-D3(BJ)": 9.49, "CCSD(T)": 9.58}, "agreement": "They agree on its sign, and span 0.15 eV (2% of ωB97M-V's).", "of_which_eV": {"zero-point": -0.06, "spin–orbit": -0.03}}]}, {"parts": [{"species": "WF5", "name": "tungsten pentafluoride", "spins": {"WF5": "doublet", "WF5⁺": "singlet", "WF5⁻": "triplet"}, "in_ωB97M-V_eV": {"adiabatic ionisation energy": 9.18, "adiabatic electron affinity": 2.35}}, {"species": "NH2", "name": "amino radical", "spins": {"NH2": "doublet", "NH2⁺": "triplet", "NH2⁻": "singlet"}, "in_ωB97M-V_eV": {"adiabatic ionisation energy": 11.11, "adiabatic electron affinity": 0.67}}], "thresholds": [{"bond dissociation energy at 0 K": "WF5(NH2) → WF5 + NH2", "eV": {"ωB97M-V": 3.23, "PBE0-D3(BJ)": 3.32, "r²SCAN-D4": 3.54, "B2GP-PLYP-D3(BJ)": 3.44, "CCSD(T)": 3.38}, "agreement": "They agree on its sign, and span 0.31 eV (10% of ωB97M-V's).", "of_which_eV": {"zero-point": -0.24, "spin–orbit": -0.1}}, {"dissociative ionisation": "e⁻ + WF5(NH2) → WF5⁺ + NH2 + 2 e⁻", "eV": {"ωB97M-V": 12.41, "PBE0-D3(BJ)": 12.33, "r²SCAN-D4": 12.24, "B2GP-PLYP-D3(BJ)": 12.43, "CCSD(T)": 12.49}, "agreement": "They agree on its sign, and span 0.25 eV (2% of ωB97M-V's).", "of_which_eV": {"zero-point": -0.18, "spin–orbit": -0.03}, "dissociation_energy_of_WF5(NH2)⁺_into_these_in_ωB97M-V_eV": 2.13}, {"dissociative ionisation": "e⁻ + WF5(NH2) → WF5 + NH2⁺ + 2 e⁻", "eV": {"ωB97M-V": 14.34, "PBE0-D3(BJ)": 14.41, "r²SCAN-D4": 14.62, "B2GP-PLYP-D3(BJ)": 14.52, "CCSD(T)": 14.5}, "agreement": "They agree on its sign, and span 0.28 eV (2% of ωB97M-V's).", "of_which_eV": {"zero-point": -0.3, "spin–orbit": -0.1}, "dissociation_energy_of_WF5(NH2)⁺_into_these_in_ωB97M-V_eV": 4.06}, {"dissociative attachment": "e⁻ + WF5(NH2) → WF5⁻ + NH2", "eV": {"ωB97M-V": 0.89, "PBE0-D3(BJ)": 1.08, "r²SCAN-D4": 1.41, "B2GP-PLYP-D3(BJ)": 1.16, "CCSD(T)": 0.98}, "agreement": "They agree on its sign, and span 0.52 eV (58% of ωB97M-V's).", "of_which_eV": {"zero-point": -0.27, "spin–orbit": -0.05}, "dissociation_energy_of_WF5(NH2)⁻_into_these_in_ωB97M-V_eV": 3.66}, {"dissociative attachment": "e⁻ + WF5(NH2) → WF5 + NH2⁻", "eV": {"ωB97M-V": 2.56, "PBE0-D3(BJ)": 2.78, "r²SCAN-D4": 3.01, "B2GP-PLYP-D3(BJ)": 2.79, "CCSD(T)": 2.65}, "agreement": "They agree on its sign, and span 0.45 eV (18% of ωB97M-V's).", "of_which_eV": {"zero-point": -0.25, "spin–orbit": -0.1}, "dissociation_energy_of_WF5(NH2)⁻_into_these_in_ωB97M-V_eV": 5.33}, {"ion pair": "e⁻ + WF5(NH2) → WF5⁺ + NH2⁻ + e⁻", "eV": {"ωB97M-V": 11.74, "PBE0-D3(BJ)": 11.79, "r²SCAN-D4": 11.71, "B2GP-PLYP-D3(BJ)": 11.78, "CCSD(T)": 11.76}, "agreement": "They agree on its sign, and span 0.08 eV (1% of ωB97M-V's).", "of_which_eV": {"zero-point": -0.19, "spin–orbit": -0.03}}]}], "notes": ["In ωB97M-V the lowest dissociative ionisation here is e⁻ + WF5(NH2) → WF5⁺ + NH2 + 2 e⁻, at 12.41 eV. It's the lowest in the other methods too.", "In ωB97M-V the lowest dissociative attachment here is e⁻ + WF5(NH2) → WF5⁻ + NH2, at 0.89 eV. Another is lower in B2GP-PLYP-D3(BJ)."]}, "structures": [{"species": "WF5(NH2)", "spin": "singlet", "in_ωB97X-D3(BJ)": {"parts": [{"part": "W", "count": 1, "Hirshfeld_charge_e": 0.92}, {"part": "F", "count": 2, "distances_Å": {"W–F": 1.855}, "Hirshfeld_charge_e": -0.2}, {"part": "F", "count": 1, "distances_Å": {"W–F": 1.87}, "Hirshfeld_charge_e": -0.21}, {"part": "F", "count": 2, "distances_Å": {"W–F": 1.839}, "Hirshfeld_charge_e": -0.16}, {"part": "NH2", "count": 1, "distances_Å": {"W–N": 1.93}, "Hirshfeld_charge_e": 0.01}], "angles_degrees": {"F–W–F": [84, 91, 96, 168], "F–W–N": [84, 96, 180]}, "zero_point_energy_eV": 1.049, "atoms_Å": "W 0.000 0.000 0.000; F -0.290 1.716 0.642; F 0.809 0.889 -1.433; F 0.460 -1.526 -0.949; F 1.527 -0.142 1.014; F -1.689 -0.037 -0.727; N -0.831 -0.917 1.481; H -1.810 -1.165 1.514; H -0.337 -1.205 2.314"}}, {"species": "WF5(NH2)⁺", "spin": "doublet", "⟨S²⟩_in_ωB97M-V": 0.75, "starts_relaxed": {"by the learned potential": 21, "by DFT": 2}, "in_ωB97X-D3(BJ)": {"parts": [{"part": "W", "count": 1, "Hirshfeld_charge_e": 1.09, "Hirshfeld_spin": 0.02}, {"part": "F", "count": 4, "distances_Å": {"W–F": 1.814}, "Hirshfeld_charge_e": -0.11, "Hirshfeld_spin": 0.02}, {"part": "F", "count": 1, "distances_Å": {"W–F": 1.789}, "Hirshfeld_charge_e": -0.06, "Hirshfeld_spin": -0.01}, {"part": "NH2", "count": 1, "distances_Å": {"W–N": 2.221}, "Hirshfeld_charge_e": 0.4, "Hirshfeld_spin": 0.94}], "angles_degrees": {"F–W–F": [89, 98, 99, 162, 164], "F–W–N": [81, 82, 180]}, "zero_point_energy_eV": 1.009, "atoms_Å": "W 0.000 0.000 0.000; F -0.420 1.449 1.006; F 0.790 0.852 -1.359; F 0.192 -1.695 -0.615; F 1.457 -0.251 1.049; F -1.701 -0.010 -0.628; N -0.972 -1.063 1.691; H -1.856 -1.575 1.619; H -0.592 -1.105 2.641"}}, {"species": "WF5(NH2)⁻", "spin": "doublet", "⟨S²⟩_in_ωB97M-V": 0.75, "starts_relaxed": {"by the learned potential": 21, "by DFT": 2}, "in_ωB97X-D3(BJ)": {"parts": [{"part": "W", "count": 1, "Hirshfeld_charge_e": 0.64, "Hirshfeld_spin": 0.79}, {"part": "F", "count": 2, "distances_Å": {"W–F": 1.932}, "Hirshfeld_charge_e": -0.3, "Hirshfeld_spin": 0.06}, {"part": "F", "count": 1, "distances_Å": {"W–F": 1.964}, "Hirshfeld_charge_e": -0.34, "Hirshfeld_spin": 0.06}, {"part": "F", "count": 2, "distances_Å": {"W–F": 1.885}, "Hirshfeld_charge_e": -0.26, "Hirshfeld_spin": 0.0}, {"part": "NH2", "count": 1, "distances_Å": {"W–N": 1.96}, "Hirshfeld_charge_e": -0.17, "Hirshfeld_spin": 0.04}], "angles_degrees": {"F–W–F": [85, 90, 91, 92, 171, 177], "F–W–N": [88, 89, 94, 95, 180]}, "zero_point_energy_eV": 0.986, "atoms_Å": "W 0.000 0.000 0.000; F 0.183 0.122 -1.919; F -1.297 -1.466 -0.163; F -0.116 -0.046 1.928; F -1.502 1.137 -0.069; F 1.303 -1.361 0.042; N 1.297 1.459 0.165; H 1.738 1.916 -0.621; H 1.611 1.839 1.047"}}], "notes_on_the_results": {"doubts": ["CCSD(T) is unsure, since its triples move it by 0.63 eV for e⁻ + WF5(NH2) → WF4(NH2)⁻ + F."]}, "run_times": ["ωB97X-D3(BJ) relaxations of a neutral species, with its vibrations, and its single points in four functionals and with spin–orbit coupling, and its ions at that structure, its Hartree–Fock orbitals and its dipole in small fields, in PySCF, 3 runs (6 to 9 atoms): 895 to 1,034 s each on 8 vCPUs (AMD EPYC).", "CCSD(T) in a quadruple-zeta basis, in PySCF, 18 runs (6 to 9 atoms): 224 to 3,743 s each on 32 vCPUs (AMD EPYC, Intel Xeon).", "search over the ions' shapes, conformers and spins, with the learned potential OrbMol-v2, 4 runs (3 to 9 atoms): 16 to 57 s each on 4 vCPUs (AMD EPYC).", "ωB97X-D3(BJ) relaxations of a cation, with its vibrations, and its single points in four functionals and with spin–orbit coupling, in PySCF, 3 runs (6 to 9 atoms): 441 to 772 s each on 8 vCPUs (AMD EPYC).", "ωB97X-D3(BJ) relaxations of an anion, with its vibrations, and its single points in four functionals and with spin–orbit coupling, in PySCF, 3 runs (6 to 9 atoms): 1,036 to 1,505 s each on 8 vCPUs (AMD EPYC).", "ωB97X-D3(BJ) relaxations of a neutral species, with its vibrations, and its single points in four functionals and with spin–orbit coupling, and its ions at that structure, its Hartree–Fock orbitals and its dipole in small fields, in PySCF, 2 runs (1 to 3 atoms): 14 to 36 s each on 4 vCPUs (AMD EPYC).", "CCSD(T) in a quadruple-zeta basis, in PySCF, 6 runs (1 to 3 atoms): 7 to 10 s each on 4 vCPUs (AMD EPYC).", "ωB97X-D3(BJ) relaxations of a cation, with its vibrations, and its single points in four functionals and with spin–orbit coupling, in PySCF, 2 runs (1 to 3 atoms): 10 to 22 s each on 4 vCPUs (AMD EPYC).", "ωB97X-D3(BJ) relaxations of an anion, with its vibrations, and its single points in four functionals and with spin–orbit coupling, in PySCF, 2 runs (1 to 3 atoms): 13 to 26 s each on 4 vCPUs (AMD EPYC)."]}